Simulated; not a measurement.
{"formula": "BaGa4Se7", "space_group": "Pmn2_1", "property": "electric field gradients and quadrupole couplings", "method": {"name": "r²SCAN+rVV10", "program": "dft", "known_error": "In our tests on 74 crystals, 83 quadrupole couplings of various elements lay typically 10% from the measured ones, and within 25% four times in five, though small ones can be far off."}, "notes": ["The gradients are for atoms at rest. Vzz is the tensor's principal value of largest size. A coupling is the size of eQVzz/h, for the isotope's tabulated quadrupole moment Q (Stone, IAEA, INDC(NDS)-0833, 2021). A site's number counts its element's sites in the structure's order.", "The remaining notes are on the crystal's structure and ground state.", "The gap in r²SCAN+rVV10 is typically 20 to 30% too narrow, by our tests."], "values": {"sites": {"Ba": {"Vzz_1e21_V_per_m2": 2.76, "asymmetry": 0.43, "isotope": "137Ba", "quadrupole_coupling_size_MHz": 15.7, "highest_NQR_line_MHz": 8.11}, "Ga1": {"Vzz_1e21_V_per_m2": 3.93, "asymmetry": 0.27, "Vzz_axis": "towards a neighbouring Se", "isotope": "69Ga", "quadrupole_coupling_size_MHz": 16.3, "highest_NQR_line_MHz": 8.23}, "Ga2": {"Vzz_1e21_V_per_m2": -5.95, "asymmetry": 0.5, "Vzz_axis": "along a", "isotope": "69Ga", "quadrupole_coupling_size_MHz": 24.6, "highest_NQR_line_MHz": 12.8}, "Se1": {"Vzz_1e21_V_per_m2": -26.7, "asymmetry": 0.53}, "Se2": {"Vzz_1e21_V_per_m2": -25.6, "asymmetry": 0.52}, "Se3": {"Vzz_1e21_V_per_m2": -24.4, "asymmetry": 0.57}, "Se4": {"Vzz_1e21_V_per_m2": -14.9, "asymmetry": 0.07}}}, "structure": {"cell": {"a": 15.383, "b": 6.51, "c": 6.217}, "sites": [["Ba", "2a", 0, 0.157, 0], ["Ga", "4b", 0.1204, 0.6698, 0.3649], ["Ga", "4b", 0.2487, 0.1849, 0.3816], ["Se", "2a", 0, 0.8686, 0.4893], ["Se", "4b", 0.1119, 0.321, 0.4799], ["Se", "4b", 0.1127, 0.6895, 0.9804], ["Se", "4b", 0.2423, 0.1775, 0.9857]], "relaxed_in": "r²SCAN+rVV10", "starting_structure": "a calculated one from the Alexandria database"}, "ground_state": {"method": "r²SCAN+rVV10", "program": "dft", "energy_above_hull_meV_per_atom": 3, "magnetic_order": "none"}, "notes_on_the_results": {"notes": ["By Löwdin's projections, Ga1's p orbital along the axis of Vzz holds 0.56 electrons, and the two across it 0.60 each on average; Ga2's p orbital along the axis of Vzz holds 0.62 electrons, and the two across it 0.56 each on average. These counts move charge from anions to cations, so they compare only between sites with like neighbours, and to about 0.03 electron. In our tests an imbalance of under 0.2 electron followed the gradient poorly."]}, "run_times": {"this_property": ["r²SCAN+rVV10 single point with electric field gradients (24 atoms, 60 k-points): 24 s on 16 vCPUs (Intel Xeon).", "r²SCAN+rVV10 single point (24 atoms, 60 k-points): 46 s on 16 vCPUs (Intel Xeon).", "Together these used 19 vCPU-minutes."]}}